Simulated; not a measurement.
{"formula": "Tb2O2Te", "space_group": "I4/mmm", "property": "infrared spectrum", "method": {"name": "r²SCAN, from the harmonic vibrations at Γ and the Born charges", "program": "our DFT code", "known_error": "In our tests of r²SCAN on 200 measured infrared and Raman lines of 41 crystals, half of the frequencies were within 1.6% and nine in ten within 7%, soft ones worst, but no intensity was compared with a measurement; none of those tests used our PAW files with 4f in the core."}, "notes": ["By symmetry, the optical modes are A1g + B1g + 2Eg, seen in Raman spectra alone; and 2A2u + 2Eu, seen in infrared spectra alone.", "Only a few kinds of bond are examined in naming a mode's motion, so it may also stretch others.", "The lines are at their harmonic, transverse frequencies. Stability away from Γ wasn't calculated. Intensities are areas, averaged over directions and for a mole of the formula as it's written. A relative one has the largest as 100, and is null where symmetry forbids the line. Brackets give the direction of the field that is absorbed. Only the main shares of the kinetic energy are given.", "The values leave out spin–orbit coupling.", "The remaining notes are on the crystal's structure and ground state.", "Tb is calculated as trivalent, with its 4f electrons held in the core, so their moment and levels are left out. Its PAW file is pslibrary's, regenerated with an added f projector that was set by agreement with VASP.", "Tb's filled 4f level can really lie above the anions' bands, and narrow the gap greatly.", "The gap in r²SCAN is typically 20 to 30% too narrow, by our tests.", "The ground state's values with spin–orbit coupling are our DFT code's without it, plus the changes that VASP finds in r²SCAN, since our DFT code can't add it with our PAW files that hold 4f electrons in the core."], "values": {"infrared_active_lines": 4, "strongest_line_cm-1": 368, "its_intensity_km_per_mol": 2571, "total_intensity_km_per_mol": 4002, "highest_polar_longitudinal_frequency_cm-1": 556, "lines": [{"frequency_cm-1": 65, "symmetry": "Eu (⊥ c)", "relative_intensity": 9, "raman_active": false, "kinetic_energy": "Te 73%, Tb 26%"}, {"frequency_cm-1": 105, "symmetry": "A2u (∥ c)", "relative_intensity": 4, "raman_active": false, "kinetic_energy": "Te 72%, Tb 28%"}, {"frequency_cm-1": 123, "symmetry": "Eg", "relative_intensity": null, "raman_active": true, "kinetic_energy": "Tb 99%"}, {"frequency_cm-1": 190, "symmetry": "A1g", "relative_intensity": null, "raman_active": true, "kinetic_energy": "Tb 100%"}, {"frequency_cm-1": 368, "symmetry": "Eu (⊥ c)", "relative_intensity": 100, "raman_active": false, "kinetic_energy": "O 92%", "motion": "stretches Tb–O"}, {"frequency_cm-1": 370, "symmetry": "B1g", "relative_intensity": null, "raman_active": true, "kinetic_energy": "O 100%", "motion": "stretches Tb–O"}, {"frequency_cm-1": 446, "symmetry": "A2u (∥ c)", "relative_intensity": 43, "raman_active": false, "kinetic_energy": "O 93%", "motion": "stretches Tb–O"}, {"frequency_cm-1": 520, "symmetry": "Eg", "relative_intensity": null, "raman_active": true, "kinetic_energy": "O 99%", "motion": "stretches Tb–O"}]}, "structure": {"cell": {"a": 3.932, "c": 12.508}, "sites": [["Tb", "4e", 0, 0, 0.3377], ["O", "4d", 0, 0.5, 0.25], ["Te", "2a", 0, 0, 0]], "relaxed_in": "r²SCAN", "starting_structure": "a measured one from the Crystallography Open Database"}, "ground_state": {"method": "r²SCAN", "program": "our DFT code", "energy_above_hull_meV_per_atom": 0, "magnetic_order_without_4f_moments": "none"}, "notes_on_the_results": {"notes": ["The Born charges, as means over directions and each element's atoms, are 4.20 for Tb, −2.96 for O and −2.48 for Te. A line's dipole needn't follow from the mean Born charges, since their principal values run from −2.80 to −1.84 for Te."]}, "run_times": {"this_property": ["Our DFT code, r²SCAN DFPT Γ-point phonons, permittivity and Born charges with their ground state (5 atoms, 147 k-points, 256-point k-mesh for the field's response in a reduced basis, 1,440-point k-mesh for the sum of the electric susceptibility): 3.1 min on 4 vCPUs (AMD EPYC)."]}}